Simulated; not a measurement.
{"formula": "Zr4Ti2C3Sb3", "space_group": "C2/c", "property": "electric field gradients and quadrupole couplings", "method": {"name": "r²SCAN", "program": "dft", "known_error": "In our tests on 74 crystals, 83 quadrupole couplings of various elements lay typically 10% from the measured ones, and within 25% four times in five, though small ones can be far off."}, "notes": ["The gradients are for atoms at rest. Vzz is the tensor's principal value of largest size. A coupling is the size of eQVzz/h, for the isotope's tabulated quadrupole moment Q (Stone, IAEA, INDC(NDS)-0833, 2021). A site's number counts its element's sites in the structure's order.", "Spin–orbit coupling is left out, which can move the gradients at and beside Sb. In our tests it moved some heavy elements' by next to nothing, and Bi's in Bi₂Se₃ by over half."], "caution": "Some of these results are doubtful; see the notes after them.", "structure": {"cell": {"a": 10.169, "b": 5.869, "c": 14.101, "beta": 103.87}, "sites": [["Zr", "8f", 0.1132, 0.0824, 0.0891], ["Zr", "8f", 0.2198, 0.0837, 0.4109], ["Ti", "8f", 0.0573, 0.4166, 0.9208], ["C", "4c", 0.25, 0.25, 0], ["C", "8f", 0.0802, 0.2592, 0.5], ["Sb", "4e", 0, 0.8959, 0.25], ["Sb", "8f", 0.1565, 0.4265, 0.2497]], "relaxed_in": "r²SCAN", "starting_structure": "a calculated one from the Open Quantum Materials Database"}, "values": {"sites": {"Zr1": {"Vzz_1e21_V_per_m2": 2.45, "asymmetry": 0.2, "isotope": "91Zr", "quadrupole_coupling_size_MHz": 10.4, "highest_NQR_line_MHz": 3.11}, "Zr2": {"Vzz_1e21_V_per_m2": 2.42, "asymmetry": 0.2, "isotope": "91Zr", "quadrupole_coupling_size_MHz": 10.3, "highest_NQR_line_MHz": 3.07}, "Ti": {"Vzz_1e21_V_per_m2": 2.15, "asymmetry": 0.23, "isotope": "49Ti", "quadrupole_coupling_size_MHz": 12.8, "highest_NQR_line_MHz": 2.74}, "C1": {"Vzz_1e21_V_per_m2": 0.29, "asymmetry": 0.06}, "C2": {"Vzz_1e21_V_per_m2": 0.11, "asymmetry": 0.79}, "Sb1": {"Vzz_1e21_V_per_m2": -22.1, "asymmetry": 0.61, "Vzz_axis": "at 38° to its shortest bond (to Ti)", "isotope": "121Sb", "quadrupole_coupling_size_MHz": 290, "highest_NQR_line_MHz": 81.8}, "Sb2": {"Vzz_1e21_V_per_m2": -22.0, "asymmetry": 0.62, "Vzz_axis": "at 38° to its shortest bond (to Ti)", "isotope": "121Sb", "quadrupole_coupling_size_MHz": 288, "highest_NQR_line_MHz": 81.3}}}, "ground_state": {"method": "r²SCAN", "program": "dft", "energy_above_hull_meV_per_atom": 68, "magnetic_order": "none"}, "notes_on_the_results": {"notes": ["By Löwdin's projections, Sb1's p orbital along the axis of Vzz holds 1.36 electrons, and the two across it 1.12 each on average; Sb2's p orbital along the axis of Vzz holds 1.36 electrons, and the two across it 1.12 each on average. These counts move charge from anions to cations, so they compare only between sites with like neighbours, and to about 0.03 electron. In our tests such counts followed large changes of a gradient, but not always those of about 10%.", "At Zr1, Zr2, Ti, C1 and C2, a coarser mesh of k-points may change the gradient by up to a quarter, or by 0.04 × 10²¹ V/m² where it is small."]}, "run_times": {"this_property": ["r²SCAN single point with electric field gradients, 2 runs (24 atoms): 22 s (243 k-points) and 40 s (484 k-points) on 16 vCPUs.", "r²SCAN single point (24 atoms, 243 k-points): 42 s on 16 vCPUs (Intel Xeon).", "Together these used 28 vCPU-minutes."]}}